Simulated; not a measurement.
{"formula": "Mg3AuN", "space_group": "Pm-3m", "property": "plasma frequency and Fermi velocity", "method": {"name": "r²SCAN", "program": "The DFT code and BoltzTraP2 26.3.1", "known_error": "In our tests on 28 metals, its plasma frequencies missed the measured ones by 13% in the median and were mostly too high, most of all in the magnets Fe and FeSn, at 1.7 and 2.6 times the measured."}, "notes": ["BoltzTraP2 interpolated the bands from 110 irreducible k-points. The sums over the Fermi surface are at 300 K, without spin–orbit coupling. The plasma frequency is Drude's, unscreened. All electrons are taken to have one mean free path λ, which isn't calculated. Correlations that make electrons heavier are left out."], "structure": {"cell": {"a": 4.231}, "sites": [["Mg", "3c", 0, 0.5, 0.5], ["Au", "1a", 0, 0, 0], ["N", "1b", 0.5, 0.5, 0.5]], "relaxed_in": "r²SCAN", "starting_structure": "a calculated one from the Open Quantum Materials Database"}, "values": {"plasma_frequency_eV": 5.13, "rms_fermi_velocity_1e5_m_per_s": 7.74, "resistivity_times_mean_free_path_1e-16_ohm_m2": 15.4}, "ground_state": {"method": "r²SCAN", "program": "dft", "energy_above_hull_meV_per_atom": 81, "magnetic_order": "none"}, "notes_on_the_results": {"notes": ["On their own k-mesh, these sums have 0.25 states per eV and atom at the Fermi level."]}, "run_times": {"this_property": ["r²SCAN single point with band energies, 3 runs (5 atoms, 9×9×9 k-mesh): from 5 s (bands at 56 k-points) to 8 s (bands at 320 k-points) on 4 vCPUs (AMD EPYC), summing to 20 s.", "BoltzTraP2, band interpolation and Boltzmann transport, 2 runs (5 atoms, 3 bands): 11 s (56 irreducible k-points) and 12 s (110 irreducible k-points) on 4 vCPUs (AMD EPYC).", "Together these used 2.9 vCPU-minutes."]}}